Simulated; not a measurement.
{"formula": "CaPt2Zn3", "space_group": "P6/mmm", "property": "relaxed structure and formation energy", "method": {"name": "r²SCAN", "program": "our DFT code", "known_error": "On alloys and other crystals with few anions or none in our tests, it missed measured formation enthalpies by 0.05 eV per atom and volumes by 1.5% on average. Its competing phases and elements may have used any of our builds. Put on one zero, their energies agreed within 0.13 meV per atom in nine of ten, but about one magnetic run in fifty ended in another state."}, "notes": ["A learned potential took the relaxation's first steps, and DFT finished it. No distortion of lower symmetry was looked for, except any that an order of spins or orbitals brings, so the crystal may be unstable against one.", "The values with spin–orbit coupling rest on a further run, with no atom moved. All the others leave it out. In our tests on six compounds, our DFT code and VASP differed by 0.01 eV per atom on average in the coupling's effect on the formation energy.", "The hull is built from a list of measured and predicted phases of these elements, in the same method. Most of those were relaxed by a learned potential and then loosely by DFT, which in a few left the potential's cell as it was.", "In our tests the cohesive energies of 22 transition metals missed by 0.4 eV per atom on average, and a compound carries its elements' errors in proportion.", "The states at the Fermi level are averaged over about 0.1 eV.", "A label such as Ca1 counts that element's sites, in the structure's order.", "The formation energy is relative to fcc Ca, fcc Pt and hcp Zn.", "Our list of phases has no other structure of this formula, so none was compared."], "structure": {"cell": {"a": 9.327, "c": 4.2}, "sites": [["Ca", "1a", 0, 0, 0], ["Ca", "2d", "1/3", "2/3", 0.5], ["Pt", "6l", 0.1866, 0.3732, 0], ["Zn", "3f", 0.5, 0, 0], ["Zn", "6k", 0.2874, 0, 0.5]], "relaxed_in": "r²SCAN", "before_relaxation": {"source": "a guess, made by putting other elements into another crystal's structure, and relaxing or resizing it with learned potentials", "space_group": "P6/mmm", "cell": {"a": 9.352, "c": 4.187}, "sites": [["Ca", "1a", 0, 0, 0], ["Ca", "2d", "1/3", "2/3", 0.5], ["Pt", "6l", 0.1858, 0.3716, 0], ["Zn", "3f", 0.5, 0, 0], ["Zn", "6k", 0.2961, 0, 0.5]]}}, "values": {"formation_energy_eV_per_atom": -0.73, "energy_above_hull_meV_per_atom": 0, "cohesive_energy_eV_per_atom": 3.71, "band_gap_eV": 0.0, "states_at_fermi_level_per_eV_per_atom": 0.33, "unenhanced_sommerfeld_coefficient_mJ_per_K2_per_mol_of_atoms": 0.77, "density_g_per_cm3": 9.86, "volume_Å3_per_atom": 17.58, "magnetic_order": "none", "formation_energy_with_spin_orbit_eV_per_atom": -0.709, "band_gap_with_spin_orbit_eV": 0.0, "states_at_fermi_level_with_spin_orbit_per_eV_per_atom": 0.33, "dimensions_of_bonding": 3, "is_polar": false, "nearest_neighbours_Å": {"Pt–Zn": 2.55, "Ca–Pt": 3.01}, "neighbours": {"Ca1": "6 Pt at 3.01 Å and 12 Zn at 3.41 Å", "Ca2": "6 Pt at 3.17 Å and 12 Zn (6 at 3.34 and 6 at 3.41 Å)", "Pt": "6 Zn (2 at 2.55 and 4 at 2.59 Å), 2 Pt at 3.01 Å and 3 Ca (1 at 3.01 and 2 at 3.17 Å)", "Zn1": "4 Pt at 2.55 Å, 4 Zn at 2.89 Å and 4 Ca at 3.41 Å", "Zn2": "4 Pt at 2.59 Å, 4 Zn (2 at 2.68 and 2 at 2.89 Å) and 4 Ca (2 at 3.34 and 2 at 3.41 Å)"}, "lowest_mixture_of_other_formulas": [{"formula": "CaPt2Zn4", "space_group": "P4_2/mnm", "share_of_atoms": 0.778, "formation_energy_eV_per_atom": -0.65, "structure_is_from": "Alexandria"}, {"formula": "CaPt2Zn", "space_group": "R-3m", "share_of_atoms": 0.222, "formation_energy_eV_per_atom": -0.917, "structure_is_by_analogy": true}], "energy_above_that_mixture_meV_per_atom": -20}, "notes_on_the_results": {"notes": ["The relaxed crystal is itself among the listed phases, one built by analogy with a form of CaNi₂Zn₃.", "No lower state came from starting with parallel spins."]}, "run_times": {"relaxation_and_ground_state": ["The learned potential PET-MAD, first guess at the structure, which DFT may not use (18 atoms): 11 s on 4 vCPUs (AMD EPYC).", "Our DFT code, r²SCAN single point, 5 runs (18 atoms): from 12 s (144 k-points, light settings) to 43 s (324 k-points) on 4 vCPUs (AMD EPYC), summing to 2.1 min.", "Our DFT code, r²SCAN relaxation, 2 runs (18 atoms, 6 steps): 12 s (144 k-points) and 20 s (324 k-points) on 16 vCPUs (AMD EPYC).", "Our DFT code, r²SCAN single point with band energies (18 atoms, 250 k-points, bands at 92 k-points): 19 s on 16 vCPUs (AMD EPYC).", "Our DFT code, r²SCAN single point with density of states (18 atoms, 112 k-points, 896-point k-mesh for the density of states): 11 s on 16 vCPUs (AMD EPYC).", "Our DFT code, r²SCAN+SOC single point with density of states (18 atoms, 112 k-points, 896-point k-mesh for the density of states): 60 s on 16 vCPUs (AMD EPYC).", "Together these used 42 vCPU-minutes."]}}